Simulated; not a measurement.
{"formula": "Ti20Se19", "space_group": "P1", "property": "band gap", "method": {"name": "HSE06, without phonons or spin–orbit coupling", "program": "dft", "known_error": "In our tests on 44 magnetic insulators of 3d metals, HSE06 missed the measured gap, mostly an edge of absorption, by 0.7 eV on average, and was usually too wide."}, "notes": ["Whether the gap is direct is left open, since the calculated cell is nearly 5 copies of a smaller one, whose bands it folds together.", "HSE06 can hold up moments and open a false gap in a compound that is really a metal, as many with one d electron or a mixed valence are.", "The remaining notes are on the crystal's structure and ground state.", "r²SCAN can give a metal moments that are too large, or that the real one lacks, and can choose the wrong order."], "caution": "Some of these results are doubtful; see the notes after them.", "values": {"band_gap_eV": 0.09, "gap_type": null, "least_direct_gap_eV": null, "sizes_of_the_largest_moments_within_atomic_spheres_μB": {"Ti": 1.08}}, "structure": {"cell": {"a": 7.345, "b": 9.318, "c": 11.341, "alpha": 95.3, "beta": 102.29, "gamma": 110.65}, "sites": [["Ti", "1a", 0, 0, 0], ["Ti", "1a", 0.0365, 0.5653, 0.5432], ["Ti", "1a", 0.0862, 0.8997, 0.6007], ["Ti", "1a", 0.1381, 0.4609, 0.1531], ["Ti", "1a", 0.1986, 0.8056, 0.2004], ["Ti", "1a", 0.2423, 0.3681, 0.7454], ["Ti", "1a", 0.2904, 0.6977, 0.8034], ["Ti", "1a", 0.3288, 0.2709, 0.3431], ["Ti", "1a", 0.3928, 0.5959, 0.3987], ["Ti", "1a", 0.4458, 0.1692, 0.9458], ["Ti", "1a", 0.4909, 0.4983, 0.0047], ["Ti", "1a", 0.5311, 0.0672, 0.5464], ["Ti", "1a", 0.5995, 0.4014, 0.6011], ["Ti", "1a", 0.6459, 0.9725, 0.1479], ["Ti", "1a", 0.6861, 0.3, 0.2026], ["Ti", "1a", 0.7324, 0.8653, 0.7471], ["Ti", "1a", 0.7978, 0.2023, 0.7982], ["Ti", "1a", 0.8439, 0.7717, 0.3445], ["Ti", "1a", 0.8838, 0.0977, 0.4029], ["Ti", "1a", 0.9346, 0.6659, 0.9486], ["Se", "1a", 0.0102, 0.9952, 0.2354], ["Se", "1a", 0.0755, 0.0897, 0.7994], ["Se", "1a", 0.1231, 0.4759, 0.915], ["Se", "1a", 0.2054, 0.7862, 0.4328], ["Se", "1a", 0.2519, 0.1808, 0.5428], ["Se", "1a", 0.2777, 0.8902, 0.9993], ["Se", "1a", 0.3216, 0.2738, 0.1127], ["Se", "1a", 0.4034, 0.5872, 0.6307], ["Se", "1a", 0.4563, 0.9784, 0.7468], ["Se", "1a", 0.4758, 0.69, 0.2004], ["Se", "1a", 0.5221, 0.0803, 0.3143], ["Se", "1a", 0.6101, 0.3917, 0.8349], ["Se", "1a", 0.6582, 0.7778, 0.9491], ["Se", "1a", 0.679, 0.487, 0.3977], ["Se", "1a", 0.7192, 0.8756, 0.5118], ["Se", "1a", 0.8137, 0.1932, 0.0366], ["Se", "1a", 0.8613, 0.5747, 0.151], ["Se", "1a", 0.8767, 0.289, 0.5952], ["Se", "1a", 0.9239, 0.6759, 0.7124]], "relaxed_in": "r²SCAN", "starting_structure": "a calculated one from the Materials Project"}, "ground_state": {"method": "r²SCAN", "program": "dft", "energy_above_hull_meV_per_atom": 62, "band_gap_eV": 0.0, "magnetic_order": "ferrimagnetic", "kind_of_order_is_decided_in_this_method": false}, "notes_on_the_results": {"notes": ["The moments change markedly in HSE06: one on Ti is 0.93 μB, against 0.30 μB in r²SCAN.", "HSE06's run for the gap ends with other moments than the ground state's: the net moment per formula unit goes from 1.50 to 2.00 μB and the moment on one Ti goes from 0.11 to 1.04 μB.", "The remaining notes are on the crystal's structure and ground state.", "The magnetic order is undecided, since the lowest states are too close to rank with confidence."]}, "run_times": {"this_property": ["HSE06 single point with band energies, 7 runs (39 atoms, 8 k-points, spin-polarised): from 9.3 min to 23 min (both of those: bands at 15 k-points) on 32 vCPUs (Intel Xeon), summing to 87 min.", "PBEsol+U single point (39 atoms, 6 k-points, spin-polarised): 3.8 min on 4 vCPUs (Intel Xeon 6975P-C).", "PBEsol+U search for the lowest filling of the orbitals, with its SCF unconverged (39 atoms, 6 k-points, spin-polarised, light settings): 13 min on 4 vCPUs (Intel Xeon Platinum 8259CL).", "Together these used 48 vCPU-hours."]}}